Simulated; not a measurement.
{"material": "amorphous SiO₂/largely crystalline HfO₂ with an oxide layer of 50% Ta and 50% Tl", "family": "dipole layers between amorphous silica and largely crystalline hafnia", "design": {"dopant": "Tl", "codopant": "Ta", "share": 50}, "added_cations_1e14_per_cm2": {"Ta": 3.63, "Tl": 3.63}, "method": "Learned potentials made this structure. NEP89 quenched the two films, and PET-MAD relaxed them, and then, with every mass set to 25 u, melted the middle of the stack at 5000 K, held it at 3200 K for 4.5 ps, cooled it to 1400 K in 9 ps and then to 100 K, and relaxed it. r²SCAN at 500 eV (PAW, Γ point, dipole correction) then relaxed it for up to 12 steps, towards 0.12 eV/Å. Atoms tagged 0 stayed where the potentials put them, and those tagged 2 moved as one body. The undoped stacks' and crystalline oxides' values were calculated beforehand in the DFT code, with the same PAW files. A threshold shift is the vacuum step of a blank, which is the same stack with a layer of HfO₂, less this stack's.", "check_against_measurements": "This method missed its check: for six elements, differences between mean shifts were 0.32 V off, where 0.25 was allowed and predicting no change gives 0.44. That supports a large change's direction, and not its size. The other quantities are unchecked. No measured shift was compared for Tl.", "limits": "There is no silicon channel, gate metal or fixed charge, and the layer was put at the interface by hand. The potentials have no explicit long-range electrostatics. PET-MAD's energies favour large dipoles more than r²SCAN's do, so it probably exaggerates differences between layers. The slab's free faces can set its gap. The melt's height is fixed by an assumed volume for each oxide, which the added thickness mostly repeats.", "note": "This is one small glass. Its step scatters from glass to glass by 0.6 to 1.2 V, depending on the layer, so only the mean of many is a prediction. A state's shares are as the DFT code divides it among the atoms, and another division would give other shares.", "zero_of_the_shifts": "The blank only adds HfO₂ to HfO₂, which should shift nothing, yet its vacuum step lies 0.26 ± 0.05 V from that of the stack with no layer, for an unknown cause. So the zero of these shifts is unsure by about that much, and those from the blank were mostly more negative than the measured ones.", "threshold_shift_of_all_cells_V": {"mean": -0.627, "standard_error": 0.073, "cells": 128, "mean_from_the_stack_with_no_layer": -0.362}, "r2SCAN": {"vacuum_step_hafnia_less_silica_eV": -1.587, "slab_gap_eV": 3.717, "highest_filled_state_shares": {"O": 0.63, "Si": 0.03, "Hf": 0.0, "Tl": 0.32, "Ta": 0.01}, "lowest_empty_state_shares": {"O": 0.4, "Si": 0.0, "Hf": 0.57, "Tl": 0.01, "Ta": 0.01}, "threshold_shift_V": 0.532, "largest_force_left_eV_per_angstrom": 0.1, "dopants": {"Ta": {"effective_coordination_number": 4.8, "oxygen_bond_angstrom": 1.936, "share_of_its_oxygens_on_Si": 0.0, "share_of_its_oxygens_on_Hf": 0.5}, "Tl": {"effective_coordination_number": 3.19, "oxygen_bond_angstrom": 2.622, "share_of_its_oxygens_on_Si": 0.54, "share_of_its_oxygens_on_Hf": 0.15}}, "Si_O_Si_bridges": 47, "oxygens_on_one_Si": 2, "O_O_bonds": 0}, "structure_from_the_learned_potentials": {"cell_angstrom": [10.5, 10.5, 30.0], "elements": "O Si O O O Si Si Si Si O O Si O O Si O O Si O O O Si O O O O O Si Si Si O O O O O Si O Si O Si O O O Si Si O O O Si Si O O Si O Si O O O O O O Si O O Si O O O O O O Si Hf O O Hf O Hf O Hf O O Hf O Hf O O O O O Hf Hf Hf O O Hf O O O Hf O Hf O Hf O O O O Hf Hf Hf Hf O Hf O O O Hf O O O O O Hf O Hf O O O O Hf O O O O Hf O O O O O Hf O O O Tl Ta O Tl O O O O Ta O O O O Tl O Ta Tl Ta O", "tags": "00010110100001111010110111100011010001011100000110011110100001100101011122221121112222111111222122112222111122111222211221212211111221112122221111111111111111111111", "positions_angstrom": [[9.705, 2.914, 5.522], [5.353, 4.503, 6.933], [2.316, 9.972, 6.047], [5.944, 3.643, 10.856], [0.91, 6.389, 7.862], [9.326, 8.143, 12.02], [6.101, 0.327, 11.705], [0.956, 6.766, 6.263], [3.706, 7.128, 13.0], [6.154, 0.969, 8.128], [7.594, 1.298, 5.96], [10.492, 2.656, 8.672], [0.578, 3.699, 7.577], [6.895, 8.409, 10.692], [4.673, 2.654, 11.086], [3.017, 8.408, 12.215], [1.51, 9.92, 10.712], [9.18, 1.547, 6.299], [5.341, 10.235, 10.39], [6.654, 5.392, 6.553], [0.952, 4.079, 12.072], [1.651, 8.424, 11.363], [1.204, 1.643, 9.05], [0.731, 10.025, 14.958], [8.017, 7.595, 12.888], [5.164, 1.563, 12.202], [6.221, 1.125, 20.631], [7.882, 5.614, 7.559], [3.874, 9.891, 6.583], [2.011, 6.292, 9.048], [8.812, 4.333, 12.203], [6.622, 6.084, 10.325], [5.508, 2.968, 6.416], [3.015, 5.837, 12.269], [10.183, 0.298, 5.949], [0.75, 9.684, 6.512], [4.953, 0.424, 5.881], [7.681, 7.247, 9.857], [9.308, 1.839, 7.897], [2.353, 4.598, 11.482], [9.691, 0.269, 9.969], [2.208, 4.916, 9.875], [0.666, 5.363, 5.44], [6.073, 1.426, 6.563], [3.725, 6.947, 6.746], [9.153, 5.271, 6.714], [5.13, 4.514, 8.554], [1.617, 7.388, 10.153], [9.981, 3.468, 11.632], [10.303, 4.247, 6.256], [4.221, 5.457, 6.288], [9.973, 3.391, 9.99], [0.729, 0.122, 9.462], [9.184, 9.746, 12.253], [6.329, 4.644, 9.664], [3.804, 10.355, 8.147], [7.521, 0.984, 11.317], [2.442, 7.147, 5.81], [4.506, 8.368, 6.508], [0.769, 9.697, 8.145], [0.193, 8.203, 6.046], [6.563, 8.138, 12.289], [6.201, 9.65, 12.811], [7.91, 7.113, 8.209], [4.909, 0.551, 9.097], [5.34, 7.17, 12.693], [7.689, 4.542, 8.78], [4.284, 1.93, 9.698], [3.37, 6.848, 8.342], [0.41, 7.937, 12.364], [9.157, 7.432, 10.539], [9.096, 0.629, 11.431], [0.92, 6.56, 24.121], [0.911, 2.558, 22.553], [0.919, 5.083, 22.737], [4.417, 1.306, 24.134], [1.146, 3.454, 18.969], [2.793, 10.057, 19.207], [2.669, 5.409, 24.554], [0.846, 2.336, 20.55], [4.231, 3.688, 14.796], [9.67, 6.413, 20.618], [6.167, 3.969, 23.027], [6.169, 0.157, 24.56], [0.916, 1.302, 24.133], [7.915, 10.336, 22.739], [4.413, 0.798, 18.943], [2.701, 3.681, 20.923], [2.694, 8.978, 20.867], [4.377, 8.798, 18.903], [6.185, 4.949, 19.036], [4.424, 2.265, 20.41], [7.918, 6.558, 24.124], [4.414, 7.806, 22.546], [0.917, 10.338, 22.732], [9.604, 4.965, 18.994], [2.666, 2.599, 24.508], [7.913, 2.559, 22.548], [2.441, 1.129, 20.408], [9.596, 10.113, 18.949], [6.17, 7.849, 24.501], [7.917, 1.307, 24.132], [4.418, 10.334, 22.745], [2.667, 3.967, 23.032], [9.726, 8.951, 20.819], [6.213, 9.929, 17.038], [5.93, 2.138, 16.494], [0.94, 6.115, 18.891], [6.167, 9.221, 23.029], [9.666, 9.223, 23.018], [6.074, 10.085, 19.22], [2.693, 4.995, 19.237], [5.693, 4.807, 17.063], [4.418, 6.554, 24.129], [2.661, 7.852, 24.499], [9.66, 2.603, 24.51], [7.913, 7.809, 22.539], [0.87, 7.548, 20.392], [7.896, 8.982, 19.06], [9.668, 5.414, 24.551], [4.417, 5.082, 22.738], [9.101, 10.094, 16.961], [9.668, 7.854, 24.489], [4.441, 7.454, 20.46], [4.414, 2.555, 22.548], [2.666, 9.22, 23.024], [2.621, 4.554, 17.108], [0.572, 2.432, 15.296], [2.632, 6.46, 20.731], [6.085, 8.907, 20.897], [7.948, 7.492, 20.418], [9.669, 0.159, 24.549], [6.168, 5.407, 24.552], [6.214, 6.388, 20.599], [0.405, 1.284, 17.603], [7.864, 2.352, 20.379], [2.663, 0.157, 24.552], [4.375, 6.1, 18.933], [7.917, 5.086, 22.736], [0.92, 7.808, 22.535], [6.164, 2.6, 24.503], [9.666, 3.971, 23.033], [6.151, 3.657, 20.833], [9.698, 1.167, 20.265], [9.67, 3.697, 20.821], [2.829, 1.432, 13.996], [1.216, 3.131, 16.969], [2.931, 2.1, 16.78], [5.43, 7.214, 16.067], [7.699, 1.043, 18.585], [9.918, 1.856, 12.095], [10.198, 4.328, 17.143], [4.404, 3.552, 18.912], [7.26, 0.873, 16.701], [0.945, 9.149, 18.85], [7.891, 3.664, 18.899], [3.381, 3.365, 11.679], [7.956, 6.162, 18.754], [7.387, 4.31, 13.984], [3.442, 7.203, 14.559], [10.222, 0.732, 15.788], [1.123, 7.397, 15.356], [4.391, 3.445, 16.536], [8.411, 1.226, 15.184]]}, "structure_after_r2SCAN": {"cell_angstrom": [10.5, 10.5, 30.0], "elements": "O Si O O O Si Si Si Si O O Si O O Si O O Si O O O Si O O O O O Si Si Si O O O O O Si O Si O Si O O O Si Si O O O Si Si O O Si O Si O O O O O O Si O O Si O O O O O O Si Hf O O Hf O Hf O Hf O O Hf O Hf O O O O O Hf Hf Hf O O Hf O O O Hf O Hf O Hf O O O O Hf Hf Hf Hf O Hf O O O Hf O O O O O Hf O Hf O O O O Hf O O O O Hf O O O O O Hf O O O Tl Ta O Tl O O O O Ta O O O O Tl O Ta Tl Ta O", "tags": "00010110100001111010110111100011010001011100000110011110100001100101011122221121112222111111222122112222111122111222211221212211111221112122221111111111111111111111", "positions_angstrom": [[9.705, 2.914, 5.522], [5.353, 4.503, 6.933], [2.316, 9.972, 6.047], [5.954, 3.622, 10.852], [0.91, 6.389, 7.862], [9.303, 8.133, 12.019], [6.066, 0.321, 11.709], [0.956, 6.766, 6.263], [3.672, 7.129, 12.976], [6.154, 0.969, 8.128], [7.594, 1.298, 5.96], [10.492, 2.656, 8.672], [0.578, 3.699, 7.577], [6.876, 8.404, 10.673], [4.672, 2.646, 11.087], [2.987, 8.419, 12.212], [1.472, 9.925, 10.719], [9.18, 1.547, 6.299], [5.314, 10.223, 10.393], [6.654, 5.392, 6.553], [0.949, 4.028, 12.066], [1.62, 8.423, 11.359], [1.204, 1.643, 9.05], [0.227, 9.926, 14.856], [7.985, 7.595, 12.88], [5.134, 1.556, 12.216], [5.626, 1.038, 20.418], [7.882, 5.614, 7.559], [3.874, 9.891, 6.583], [2.011, 6.292, 9.048], [8.803, 4.302, 12.221], [6.616, 6.071, 10.327], [5.508, 2.968, 6.416], [2.965, 5.85, 12.243], [10.183, 0.298, 5.949], [0.75, 9.684, 6.512], [4.953, 0.424, 5.881], [7.669, 7.237, 9.852], [9.308, 1.839, 7.897], [2.336, 4.59, 11.469], [9.659, 0.263, 9.929], [2.18, 4.912, 9.868], [0.666, 5.363, 5.44], [6.073, 1.426, 6.563], [3.725, 6.947, 6.746], [9.153, 5.271, 6.714], [5.13, 4.514, 8.554], [1.607, 7.395, 10.144], [9.966, 3.449, 11.622], [10.303, 4.247, 6.256], [4.221, 5.457, 6.288], [9.962, 3.398, 9.982], [0.711, 0.123, 9.456], [9.15, 9.738, 12.211], [6.329, 4.632, 9.663], [3.804, 10.355, 8.147], [7.484, 0.98, 11.301], [2.442, 7.147, 5.81], [4.506, 8.368, 6.508], [0.769, 9.697, 8.145], [0.193, 8.203, 6.046], [6.538, 8.129, 12.268], [6.171, 9.634, 12.802], [7.91, 7.113, 8.209], [4.909, 0.551, 9.097], [5.303, 7.163, 12.65], [7.689, 4.542, 8.78], [4.284, 1.924, 9.7], [3.37, 6.848, 8.342], [0.386, 7.928, 12.361], [9.139, 7.409, 10.545], [9.058, 0.614, 11.386], [0.318, 6.466, 23.908], [0.309, 2.464, 22.34], [0.318, 4.989, 22.524], [3.816, 1.212, 23.92], [0.524, 3.4, 18.762], [2.192, 9.971, 18.984], [2.067, 5.315, 24.34], [0.243, 2.262, 20.338], [3.614, 3.584, 14.604], [9.074, 6.331, 20.402], [5.565, 3.875, 22.814], [5.568, 0.064, 24.346], [0.314, 1.209, 23.92], [7.314, 10.242, 22.526], [3.812, 0.713, 18.747], [2.095, 3.591, 20.709], [2.1, 8.902, 20.65], [3.778, 8.714, 18.681], [5.588, 4.868, 18.849], [3.815, 2.176, 20.194], [7.316, 6.465, 23.91], [3.812, 7.713, 22.332], [0.316, 10.244, 22.518], [9.01, 4.885, 18.782], [2.064, 2.506, 24.294], [7.311, 2.465, 22.334], [1.821, 1.046, 20.172], [8.995, 10.031, 18.748], [5.568, 7.755, 24.288], [7.315, 1.214, 23.918], [3.817, 10.24, 22.531], [2.066, 3.874, 22.818], [9.125, 8.867, 20.609], [5.629, 9.837, 16.797], [5.34, 2.063, 16.326], [0.344, 6.053, 18.676], [5.565, 9.127, 22.816], [9.065, 9.13, 22.804], [5.472, 10.009, 18.993], [2.09, 4.925, 19.034], [5.103, 4.742, 16.873], [3.816, 6.46, 23.915], [2.059, 7.758, 24.285], [9.058, 2.51, 24.296], [7.311, 7.715, 22.325], [0.272, 7.471, 20.175], [7.301, 8.904, 18.849], [9.067, 5.32, 24.338], [3.815, 4.989, 22.525], [8.501, 10.041, 16.765], [9.066, 7.76, 24.275], [3.841, 7.38, 20.245], [3.812, 2.461, 22.335], [2.064, 9.126, 22.81], [2.022, 4.498, 16.905], [-0.005, 2.355, 15.094], [2.024, 6.382, 20.524], [5.483, 8.826, 20.676], [7.346, 7.409, 20.204], [9.067, 0.066, 24.336], [5.566, 5.314, 24.338], [5.617, 6.307, 20.4], [-0.177, 1.223, 17.403], [7.264, 2.264, 20.161], [2.061, 0.063, 24.339], [3.778, 6.008, 18.753], [7.315, 4.992, 22.523], [0.318, 7.714, 22.321], [5.563, 2.506, 24.289], [9.064, 3.877, 22.819], [5.542, 3.569, 20.617], [9.097, 1.091, 20.043], [9.073, 3.616, 20.616], [2.285, 1.479, 13.704], [0.619, 3.06, 16.774], [2.336, 2.047, 16.606], [5.565, 7.098, 15.816], [7.087, 0.971, 18.368], [9.894, 1.83, 12.059], [9.597, 4.265, 16.921], [3.795, 3.462, 18.702], [6.677, 0.785, 16.474], [0.343, 9.071, 18.635], [7.302, 3.583, 18.692], [3.388, 3.383, 11.648], [7.354, 6.084, 18.547], [7.301, 4.037, 13.896], [3.429, 7.171, 14.54], [9.671, 0.64, 15.591], [1.089, 7.247, 15.305], [3.812, 3.378, 16.344], [7.845, 1.129, 14.953]]}, "run_times": ["melt and quench of 2 cells with the learned potential PET-MAD, 64 runs (164 atoms): 2,117 to 5,622 s each on 4 vCPUs (AMD EPYC, Intel Xeon).", "r²SCAN relaxation, 128 runs (164 atoms): 115 to 777 s each on 16 vCPUs (AMD EPYC, Intel Xeon).", "HSE06 single point, 4 runs (164 atoms): 643 to 810 s each on 16 vCPUs (AMD EPYC)."]}